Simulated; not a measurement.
{"material": "amorphous SiO₂/largely crystalline HfO₂ with an oxide layer of 50% Dy and 50% W", "family": "dipole layers between amorphous silica and largely crystalline hafnia", "design": {"dopant": "Dy", "codopant": "W", "share": 50}, "added_cations_1e14_per_cm2": {"Dy": 3.63, "W": 3.63}, "method": "Learned potentials made this structure. NEP89 quenched the two films, and PET-MAD relaxed them, and then, with every mass set to 25 u, melted the middle of the stack at 5000 K, held it at 3200 K for 4.5 ps, cooled it to 1400 K in 9 ps and then to 100 K, and relaxed it. r²SCAN in our DFT code at 500 eV (PAW, Γ point, dipole correction) then relaxed it for up to 12 steps, towards 0.12 eV/Å. Atoms tagged 0 stayed where the potentials put them, and those tagged 2 moved as one body. The undoped stacks' and crystalline oxides' values were calculated beforehand in our DFT code, with the same PAW files. A threshold shift is the vacuum step of a blank, which is the same stack with a layer of HfO₂, less this stack's. The learned potential is poor for open 4f shells, so it melted Y in place of Dy, and only the DFT relaxation tells the two apart. There Dy is trivalent, with its 4f electrons held in the core, so their levels are left out of the gap.", "check_against_measurements": "This method missed its check: for six elements, differences between mean shifts were 0.32 V off, where 0.25 was allowed and predicting no change gives 0.44. That supports a large change's direction, and not its size. The other quantities are unchecked. Measured with Dy alone, in other stacks: about −0.25 V from a 1 nm cap, of which an unknown share reached the interface (Van Elshocht et al., Journal of Vacuum Science and Technology B 27, 209, 2009). No measured shift was compared for W.", "limits": "There is no silicon channel, gate metal or fixed charge, and the layer was put at the interface by hand. The potentials have no explicit long-range electrostatics. PET-MAD's energies favour large dipoles more than r²SCAN's do, so it probably exaggerates differences between layers. The slab's free faces can set its gap. The melt's height is fixed by an assumed volume for each oxide, which the added thickness mostly repeats.", "note": "This is one small glass. Its step scatters from glass to glass by 0.6 to 1.2 V, depending on the layer, so only the mean of many is a prediction. A state's shares are as our DFT code divides it among the atoms, and another division would give other shares.", "caution": "Some of these results are doubtful; see the notes after them.", "zero_of_the_shifts": "The blank only adds HfO₂ to HfO₂, which should shift nothing, yet its vacuum step lies 0.26 ± 0.05 V from that of the stack with no layer, for an unknown cause. So the zero of these shifts is unsure by about that much, and those from the blank were mostly more negative than the measured ones.", "threshold_shift_of_all_cells_V": {"mean": -0.297, "standard_error": 0.073, "cells": 128, "mean_from_the_stack_with_no_layer": -0.032}, "r2SCAN": {"vacuum_step_hafnia_less_silica_eV": -0.429, "slab_gap_eV": 3.124, "highest_filled_state_shares": {"O": 0.95, "Si": 0.0, "Hf": 0.05, "Dy": 0.0, "W": 0.0}, "lowest_empty_state_shares": {"O": 0.38, "Si": 0.02, "Hf": 0.01, "Dy": 0.01, "W": 0.57}, "threshold_shift_V": -0.539, "largest_force_left_eV_per_angstrom": 0.08, "dopants": {"Dy": {"effective_coordination_number": 5.12, "oxygen_bond_angstrom": 2.213, "share_of_its_oxygens_on_Si": 0.39, "share_of_its_oxygens_on_Hf": 0.48}, "W": {"effective_coordination_number": 4.12, "oxygen_bond_angstrom": 1.807, "share_of_its_oxygens_on_Si": 0.33, "share_of_its_oxygens_on_Hf": 0.33}}, "Si_O_Si_bridges": 41, "oxygens_on_one_Si": 13, "O_O_bonds": 0}, "structure_from_the_learned_potentials": {"cell_angstrom": [10.5, 10.5, 30.0], "elements": "O O O Si O O Si O O Si Si Si O O Si Si O Si O Si O Si Si Si O O Si O Si O O O Si Si O O Si O O Si O O Si O O O O O O O O O O Si O Si Si O O Si O O O O O O O O Si O O O O Hf Hf O O O O O O O O Hf Hf O O Hf O O O Hf O O O O Hf Hf O O O O Hf O Hf O O O Hf O Hf Hf O O O O O Hf Hf Hf O O O Hf Hf O O Hf O Hf O O O Hf O Hf O O O O Hf O Hf O O O O Dy O O W W O W O O Dy O O W O O O O Dy Dy O O O O", "tags": "01101111001111000100001000001101110101111011110100001100111001111000101021211221222121121211111111222211122221221211122112212211122222112112221111111111111111111111111111", "positions_angstrom": [[9.99, 1.163, 5.301], [6.568, 1.282, 10.748], [4.679, 7.371, 13.306], [6.334, 0.602, 7.09], [10.237, 8.378, 9.263], [5.375, 5.166, 17.888], [7.023, 2.785, 11.184], [0.571, 9.397, 11.459], [8.33, 4.993, 7.793], [7.31, 4.896, 9.057], [1.05, 2.926, 8.748], [4.72, 8.847, 9.801], [8.88, 7.892, 11.472], [0.237, 3.846, 9.816], [10.016, 8.405, 7.681], [2.273, 7.023, 6.911], [2.165, 5.665, 6.013], [7.589, 6.926, 14.324], [5.89, 4.426, 8.377], [10.462, 2.546, 6.09], [2.137, 4.033, 8.082], [7.879, 7.685, 5.867], [8.499, 2.649, 13.948], [8.198, 4.75, 6.176], [9.816, 9.944, 7.18], [5.176, 10.099, 6.538], [4.969, 8.501, 6.76], [7.59, 0.715, 6.072], [4.118, 4.004, 11.771], [7.318, 6.156, 10.097], [8.616, 7.689, 7.305], [3.18, 2.722, 12.029], [0.415, 4.931, 10.981], [8.236, 6.418, 11.443], [2.608, 6.528, 8.436], [7.701, 3.588, 9.956], [9.007, 10.452, 5.855], [1.192, 4.376, 12.28], [3.683, 4.961, 10.495], [7.1, 10.423, 10.067], [2.979, 1.846, 17.379], [3.49, 7.952, 6.316], [3.469, 7.889, 12.458], [7.472, 6.222, 12.849], [8.664, 10.21, 10.445], [10.377, 0.351, 19.075], [8.546, 9.016, 5.104], [9.458, 5.387, 11.421], [6.987, 0.029, 8.456], [0.841, 7.789, 6.96], [8.214, 6.169, 5.334], [1.482, 3.083, 5.729], [3.765, 7.586, 10.712], [1.316, 8.896, 12.857], [6.249, 7.796, 6.022], [5.566, 3.624, 6.978], [2.835, 6.229, 9.978], [6.309, 6.299, 15.186], [6.151, 9.15, 10.53], [2.477, 4.132, 6.497], [10.492, 2.224, 7.672], [7.615, 8.499, 14.255], [2.458, 0.267, 19.292], [3.797, 10.1, 9.82], [7.676, 3.75, 14.726], [5.664, 2.043, 7.291], [4.088, 3.887, 6.35], [4.992, 8.235, 8.349], [9.709, 8.992, 10.649], [6.736, 4.058, 5.93], [1.325, 6.192, 10.513], [9.41, 3.754, 5.746], [3.473, 0.442, 22.882], [9.008, 0.415, 20.675], [2.06, 5.699, 23.367], [2.552, 4.238, 18.937], [7.636, 0.366, 19.112], [8.681, 2.2, 24.847], [8.683, 9.196, 24.848], [2.232, 7.409, 19.274], [0.945, 0.449, 23.082], [6.196, 3.95, 23.082], [0.623, 9.2, 24.894], [6.365, 5.964, 19.448], [9.977, 0.448, 24.474], [10.092, 5.76, 20.881], [8.914, 6.462, 15.242], [2.061, 9.198, 23.368], [3.283, 6.497, 15.49], [8.682, 5.7, 24.85], [2.249, 9.142, 21.208], [8.984, 3.94, 20.69], [7.56, 2.218, 21.179], [7.507, 7.696, 19.361], [7.534, 3.938, 19.192], [0.453, 9.192, 14.111], [6.164, 9.302, 19.631], [4.162, 3.538, 17.624], [8.724, 7.443, 22.89], [3.431, 9.196, 24.84], [8.725, 0.444, 22.891], [0.622, 2.2, 24.895], [3.659, 7.397, 20.701], [5.076, 7.542, 19.237], [0.971, 5.721, 19.348], [6.197, 0.451, 23.082], [3.471, 3.946, 22.884], [0.943, 3.949, 23.079], [4.724, 7.449, 24.469], [7.573, 5.726, 21.188], [7.313, 9.2, 23.375], [2.059, 2.2, 23.367], [7.549, 9.293, 21.268], [5.87, 2.199, 24.896], [4.839, 5.624, 20.832], [4.772, 3.138, 19.576], [0.57, 5.949, 17.134], [4.724, 0.448, 24.468], [9.977, 3.948, 24.473], [3.604, 0.29, 20.884], [2.242, 5.655, 21.176], [0.946, 7.448, 23.081], [6.198, 7.45, 23.084], [3.532, 4.074, 20.803], [4.724, 3.948, 24.468], [5.871, 5.698, 24.896], [1.952, 7.357, 12.774], [1.069, 9.189, 19.372], [2.542, 2.218, 21.166], [7.311, 2.2, 23.374], [3.429, 2.197, 24.838], [3.431, 5.7, 24.839], [0.624, 5.698, 24.894], [9.976, 7.448, 24.473], [4.765, 9.083, 21.113], [8.923, 7.485, 20.773], [3.473, 7.444, 22.883], [5.359, 0.74, 20.179], [10.163, 7.406, 18.938], [8.722, 3.947, 22.891], [7.312, 5.7, 23.376], [5.871, 9.201, 24.895], [6.557, 2.103, 19.326], [10.373, 3.993, 19.113], [5.662, 3.575, 11.606], [1.222, 1.202, 12.853], [3.934, 4.933, 13.096], [2.598, 0.799, 11.103], [9.422, 8.623, 16.812], [10.071, 2.18, 20.92], [4.543, 5.764, 14.64], [1.318, 2.887, 13.405], [1.847, 9.414, 17.32], [9.539, 6.85, 17.01], [1.774, 1.739, 9.479], [3.649, 10.404, 15.468], [1.099, 2.156, 19.301], [2.926, 9.462, 12.552], [10.106, 9.134, 20.891], [3.3, 10.482, 17.141], [8.431, 1.187, 14.561], [5.929, 2.518, 17.395], [8.102, 2.672, 12.36], [8.153, 5.939, 17.703], [7.015, 4.306, 16.613], [9.117, 9.773, 14.981], [4.722, 4.239, 15.631], [10.118, 3.081, 14.038], [4.8, 9.892, 17.967], [2.282, 3.09, 14.796]]}, "structure_after_r2SCAN": {"cell_angstrom": [10.5, 10.5, 30.0], "elements": "O O O Si O O Si O O Si Si Si O O Si Si O Si O Si O Si Si Si O O Si O Si O O O Si Si O O Si O O Si O O Si O O O O O O O O O O Si O Si Si O O Si O O O O O O O O Si O O O O Hf Hf O O O O O O O O Hf Hf O O Hf O O O Hf O O O O Hf Hf O O O O Hf O Hf O O O Hf O Hf Hf O O O O O Hf Hf Hf O O O Hf Hf O O Hf O Hf O O O Hf O Hf O O O O Hf O Hf O O O O Dy O O W W O W O O Dy O O W O O O O Dy Dy O O O O", "tags": "01101111001111000100001000001101110101111011110100001100111001111000101021211221222121121211111111222211122221221211122112212211122222112112221111111111111111111111111111", "positions_angstrom": [[9.99, 1.163, 5.301], [6.556, 1.309, 10.751], [4.618, 7.406, 13.261], [6.334, 0.602, 7.09], [10.21, 8.388, 9.263], [4.939, 5.294, 17.883], [6.952, 2.825, 11.207], [0.531, 9.424, 11.447], [8.33, 4.993, 7.793], [7.31, 4.896, 9.057], [1.025, 2.955, 8.752], [4.682, 8.863, 9.792], [8.853, 7.894, 11.466], [0.174, 3.913, 9.752], [10.016, 8.405, 7.681], [2.273, 7.023, 6.911], [2.165, 5.665, 6.013], [7.414, 7.009, 14.271], [5.89, 4.426, 8.377], [10.462, 2.546, 6.09], [2.137, 4.033, 8.082], [7.879, 7.685, 5.867], [8.397, 2.721, 14.037], [8.198, 4.75, 6.176], [9.816, 9.944, 7.18], [5.176, 10.099, 6.538], [4.969, 8.501, 6.76], [7.59, 0.715, 6.072], [4.034, 4.021, 11.764], [7.3, 6.177, 10.067], [8.616, 7.689, 7.305], [3.12, 2.727, 12.038], [0.349, 4.962, 10.952], [8.18, 6.432, 11.442], [2.608, 6.528, 8.436], [7.681, 3.601, 9.983], [9.007, 10.452, 5.855], [1.138, 4.37, 12.221], [3.584, 4.969, 10.49], [7.069, 10.444, 10.073], [2.515, 1.986, 17.421], [3.49, 7.952, 6.316], [3.395, 7.921, 12.442], [7.372, 6.239, 12.819], [8.632, 10.219, 10.451], [9.872, 0.489, 19.123], [8.546, 9.016, 5.104], [9.397, 5.393, 11.425], [6.987, 0.029, 8.456], [0.841, 7.789, 6.96], [8.214, 6.169, 5.334], [1.482, 3.083, 5.729], [3.701, 7.61, 10.699], [1.232, 8.901, 12.859], [6.249, 7.796, 6.022], [5.566, 3.624, 6.978], [2.77, 6.254, 9.986], [6.154, 6.352, 15.148], [6.106, 9.179, 10.528], [2.477, 4.132, 6.497], [10.492, 2.224, 7.672], [7.391, 8.579, 14.114], [1.965, 0.392, 19.304], [3.741, 10.102, 9.824], [7.628, 3.764, 14.939], [5.664, 2.043, 7.291], [4.088, 3.887, 6.35], [4.992, 8.235, 8.349], [9.672, 8.999, 10.648], [6.736, 4.058, 5.93], [1.248, 6.236, 10.486], [9.41, 3.754, 5.746], [2.948, 0.573, 22.914], [8.506, 0.538, 20.715], [1.536, 5.83, 23.399], [2.079, 4.366, 18.965], [7.132, 0.489, 19.164], [8.157, 2.331, 24.878], [8.158, 9.327, 24.88], [1.726, 7.549, 19.317], [0.421, 0.58, 23.114], [5.672, 4.081, 23.114], [0.099, 9.331, 24.926], [5.824, 6.087, 19.501], [9.452, 0.579, 24.506], [9.582, 5.898, 20.925], [8.74, 6.632, 15.196], [1.537, 9.33, 23.399], [3.112, 6.607, 15.412], [8.158, 5.831, 24.881], [1.731, 9.286, 21.238], [8.486, 4.077, 20.721], [7.049, 2.37, 21.209], [6.991, 7.791, 19.38], [7.078, 4.059, 19.171], [0.325, 9.158, 14.087], [5.647, 9.423, 19.664], [3.728, 3.668, 17.649], [8.2, 7.574, 22.921], [2.907, 9.328, 24.872], [8.2, 0.575, 22.923], [0.098, 2.331, 24.927], [3.139, 7.538, 20.746], [4.551, 7.665, 19.279], [0.487, 5.846, 19.403], [5.673, 0.582, 23.113], [2.947, 4.077, 22.916], [0.419, 4.08, 23.111], [4.2, 7.58, 24.501], [7.058, 5.834, 21.207], [6.788, 9.331, 23.406], [1.535, 2.331, 23.398], [7.034, 9.411, 21.292], [5.346, 2.33, 24.927], [4.317, 5.764, 20.875], [4.31, 3.31, 19.611], [0.198, 6.077, 17.206], [4.2, 0.579, 24.499], [9.452, 4.079, 24.505], [3.083, 0.422, 20.917], [1.728, 5.777, 21.209], [0.422, 7.579, 23.113], [5.673, 7.581, 23.116], [3.024, 4.204, 20.834], [4.2, 4.08, 24.5], [5.347, 5.83, 24.928], [1.885, 7.369, 12.74], [0.56, 9.322, 19.396], [2.034, 2.349, 21.18], [6.787, 2.331, 23.406], [2.905, 2.328, 24.869], [2.907, 5.831, 24.87], [0.1, 5.829, 24.925], [9.452, 7.579, 24.505], [4.249, 9.219, 21.14], [8.406, 7.61, 20.8], [2.949, 7.576, 22.914], [4.838, 0.877, 20.209], [9.666, 7.528, 18.97], [8.197, 4.078, 22.923], [6.787, 5.831, 23.408], [5.347, 9.332, 24.927], [6.062, 2.22, 19.383], [9.884, 4.13, 19.162], [5.566, 3.604, 11.531], [1.146, 1.226, 12.868], [3.855, 4.959, 13.072], [2.548, 0.814, 11.137], [9.03, 8.771, 16.832], [9.568, 2.31, 20.95], [4.391, 5.834, 14.624], [1.223, 2.918, 13.402], [1.332, 9.565, 17.341], [9.177, 6.989, 17.029], [1.728, 1.786, 9.526], [3.149, 10.55, 15.509], [0.602, 2.287, 19.335], [2.845, 9.484, 12.581], [9.594, 9.257, 20.917], [2.804, 10.622, 17.183], [8.391, 1.228, 14.57], [5.458, 2.613, 17.445], [7.923, 2.786, 12.468], [7.763, 6.086, 17.631], [6.668, 4.347, 16.724], [8.952, 9.763, 14.914], [4.512, 4.322, 15.622], [10.023, 3.154, 14.003], [4.302, 10.02, 18.004], [2.175, 3.149, 14.801]]}, "notes_on_the_results": {"known_limit": "Where our DFT code holds a lanthanide's 4f shell in the core, it uses pslibrary's PAW files with an added f projector. That projector was set by agreement with VASP, so a repeat in VASP isn't wholly independent. "}, "run_times": ["melt and quench of 2 cells with the learned potential PET-MAD, 64 runs (170 atoms): 2,054 to 5,430 s each on 4 vCPUs (AMD EPYC, Intel Xeon).", "r²SCAN relaxation in our DFT code, 128 runs (170 atoms): 115 to 960 s each on 16 vCPUs (AMD EPYC, Intel Xeon).", "HSE06 single point in our DFT code, 4 runs (170 atoms): 704 to 1,156 s each on 16 vCPUs (AMD EPYC, Intel Xeon)."]}